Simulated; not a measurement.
{"formula": "Y5TeS4", "space_group": "C2/m", "property": "Bader charges", "method": {"name": "r²SCAN, with Bader's analysis of the density", "program": "our DFT code", "known_error": "In our tests on over 100 crystals, our DFT code's and VASP's mean charges of an element differed by 0.01 e in the median, and by about 0.3 e at most, in perchlorates, where our DFT code's match a calculation with all the electrons."}, "notes": ["Sites are numbered by element in the order of the structure's list, and are given only where an element's atoms differ by 0.05 e or more.", "A Bader charge is not an oxidation state: in a salt it's usually smaller, and in an alloy it also counts how the atoms share the space.", "Our own script averages the atoms' charges, and gives any maximum of the density on a bond between two like atoms of a non-metal or metalloid to those atoms.", "Electrons between the atoms, as in an electride, count as an atom's unless the density has a maximum there.", "The values leave out spin–orbit coupling."], "structure": {"cell": {"a": 13.3, "b": 3.984, "c": 9.844, "beta": 119.65}, "sites": [["Y", "2a", 0, 0, 0], ["Y", "4i", 0.2123, 0, 0.8191], ["Y", "4i", 0.3852, 0, 0.6138], ["Te", "2c", 0, 0, 0.5], ["S", "4i", 0.2051, 0, 0.2924], ["S", "4i", 0.4064, 0, 0.1063]], "relaxed_in": "r²SCAN", "starting_structure": "a calculated one from the Alexandria database"}, "values": {"mean_charges_e": {"Y": 1.69, "Te": -1.47, "S": -1.75}, "charges_of_unlike_sites_e": {"S1": -1.78, "S2": -1.72}, "mean_basin_volumes_Å3": {"Y": 15.8, "Te": 36.8, "S": 27.7}}, "ground_state": {"method": "r²SCAN", "program": "our DFT code", "energy_above_hull_meV_per_atom": 59, "magnetic_order": "none"}, "run_times": {"this_property": ["Our DFT code, r²SCAN single point with Bader charges (10 atoms, 432 k-points): 11 s on 16 vCPUs (AMD EPYC)."]}}